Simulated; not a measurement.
{"formula": "Pb2TeBr2", "space_group": "P-3m1", "property": "band gap", "method": {"name": "HSE06, without phonons or spin–orbit coupling, but for the values that name the coupling", "program": "dft", "known_error": "In our tests on ten halides of Tl or Pb, HSE06 without spin–orbit coupling missed the measured gap by 0.3 eV on average, either way."}, "notes": ["The change that spin–orbit coupling makes to the gap is from HSE06 made self-consistent with it.", "In our tests on five halides of Tl or Pb, HSE06's gap with the coupling was 0.4 to 1.0 eV narrower than the measured one."], "structure": {"cell": {"a": 4.526, "c": 9.794}, "sites": [["Pb", "2d", "1/3", "2/3", 0.1968], ["Te", "1a", 0, 0, 0], ["Br", "2d", "1/3", "2/3", 0.643]], "relaxed_in": "r²SCAN+rVV10", "starting_structure": "a calculated one, made by putting other elements into a structure from the Materials Project or the Crystallography Open Database and relaxing it with the learned potential PET-OMat"}, "values": {"band_gap_eV": 2.24, "gap_type": "direct", "valence_top_at": "Γ", "conduction_bottom_at": "Γ", "least_direct_gap_eV": 2.24, "band_gap_with_spin_orbit_eV": 1.41, "least_direct_gap_with_spin_orbit_eV": 1.41}, "ground_state": {"method": "r²SCAN+rVV10", "program": "dft", "energy_above_hull_meV_per_atom": 38, "band_gap_eV": 1.99, "band_gap_with_spin_orbit_eV": 1.2, "magnetic_order": "none"}, "run_times": {"this_property": ["HSE06 single point with band energies (5 atoms, 75 k-points, bands at 6 k-points): 23 s on 16 vCPUs (Intel Xeon).", "HSE06 single point (5 atoms, 36 k-points): 10 s on 16 vCPUs (Intel Xeon).", "HSE06+SOC single point (5 atoms, 36 k-points): 22 s on 16 vCPUs (AMD EPYC).", "Together these used 15 vCPU-minutes."]}}